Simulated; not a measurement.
{"formula": "TaO2F", "space_group": "Cc", "property": "band gap", "method": {"name": "HSE06, without phonons or spin–orbit coupling, but for the values that name the coupling", "program": "dft"}, "notes": ["The change that spin–orbit coupling makes to the gap is from HSE06 made self-consistent with it."], "values": {"band_gap_eV": 4.32, "gap_type": "direct", "valence_top_at": "Γ", "conduction_bottom_at": "Γ", "least_direct_gap_eV": 4.32, "band_gap_with_spin_orbit_eV": 4.2, "least_direct_gap_with_spin_orbit_eV": 4.2}, "measured": ["Measured on TaO2F (perovskite-type with empty A site, Pm-3m): band gap 4.1 eV (powder, diffuse reflectance).", "Measured on TaO2F (Pm-3m): optical gap 4.1 eV (powder, diffuse reflectance)."], "structure": {"cell": {"a": 9.372, "b": 5.57, "c": 5.584, "beta": 125.79}, "sites": [["Ta", "4a", 0, 0.2211, 0], ["O", "4a", 0.021, 0.0282, 0.7478], ["O", "4a", 0.2474, 0.2922, 0.2594], ["F", "4a", 0.4743, 0.0235, 0.7544]], "relaxed_in": "r²SCAN", "starting_structure": "a guess, made by putting other elements into another crystal's structure, and relaxing or resizing it with learned potentials"}, "ground_state": {"method": "r²SCAN", "program": "dft", "energy_above_hull_meV_per_atom": 38, "band_gap_eV": 3.25, "band_gap_with_spin_orbit_eV": 3.13, "magnetic_order": "none"}, "notes_on_the_results": {"notes": ["The remaining notes are on the crystal's structure and ground state.", "The crystal lies 38 meV per atom above another structure of this formula, one from our own calculations in space group P3_121."], "on_the_method": {"known_error": "In our tests on 35 oxides of early transition metals to which it gave over 4 eV, HSE06's gap was always wider than the measured one, mostly an edge of absorption, by 1.0 eV on average."}}, "run_times": {"this_property": ["HSE06 single point with band energies, 2 runs (8 atoms): 9 s (3×3×3 k-mesh, bands at 2 k-points) and 12 s (48 k-points, bands at 7 k-points) on 16 vCPUs (AMD EPYC).", "HSE06+SOC single point with band energies (8 atoms, 3×3×3 k-mesh, bands at 2 k-points): 40 s on 16 vCPUs (AMD EPYC).", "Together these used 16 vCPU-minutes."]}}